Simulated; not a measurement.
{"series": "Core levels after adsorption of SiH3(NSi2H6) on monoclinic HfO₂(-111)", "what_changes": "how the surface is ended", "about": "These values are gathered from the members' own records, and the series may have further members that aren't given here. A pair of members is compared in the methods that have both. The methods disagree on it if two put it in opposite orders, each by more than any stated margin, and it's otherwise too close to tell if one is within that margin. Signs are counted likewise. A percentage is null where the mean size is within the margin. Agreement between methods doesn't show that they're right.", "quantities": [{"quantity": "Si 2p3/2 binding energy from the clean face's vacuum level, in eV", "methods_and_checks": ["Plane-wave PAW DFT in VASP 6.6.1, as the difference of total energies with and without a core hole, corrected on a surface for the hole's periodic images. Each functional takes the same structure, which r²SCAN+rVV10 in our DFT code relaxed, mostly from a learned potential's proposal. Each element's binding energies are tied to one measured line, so the functionals' agreement on their size shows little, and it's their changes between members that test them. The runs have a frozen core, and on our test molecules r²SCAN's 2p shifts of Al, Si, P and S were on average 6 to 7% larger than all-electron PySCF's, by up to 0.6 eV, and some metals' were off by as large a share or more. A small shift whose initial- and final-state parts nearly cancel can be off by a larger one. A member with unlike atoms of an element gives the sort that its note names. Unless the quantity names an element, that atom can be of another element from one member to the next, as the one that binds comes first. Outside metals each face has its own zero, its vacuum level, so a change of binding energy between faces includes that of their potentials, and spectra wouldn't show it as it stands. Members can differ in their site and coverage, and their own records have the known errors."], "members": [{"member": "bare monoclinic HfO₂(-111)", "note": "2p3/2 of Si in SiH3(NSi2H6), bonded to 3 H and N, and to O of the surface; its sort is unchecked against measurements", "r²SCAN": 106.11, "HSE06": 106.17, "PBEsol": 106.01}, {"member": "fluorinated monoclinic HfO₂(-111), with 18.3 F per nm²", "note": "2p3/2 of Si in SiH3(NSi2H6), bonded to 3 H and N; the mean of 2 at 106.72 and 1 at 107.23 in r²SCAN; its sort is unchecked against measurements", "r²SCAN": 106.89, "HSE06": 106.92, "PBEsol": 106.81}, {"member": "hydroxylated monoclinic HfO₂(-111), with 2.3 terminal OH and 2.3 bridging OH per nm²", "note": "2p3/2 of Si in SiH3(NSi2H6), bonded to 3 H and N, and to 2 O of the surface; its sort is unchecked against measurements", "r²SCAN": 105.91, "HSE06": 105.98, "PBEsol": 105.77}], "agreement": {"margin": 0.1, "all methods": {"on_each_member's_sign": {"agree": 3, "disagree": 0}, "on_each_pair's_order": {"agree": 3, "disagree": 0}}, "HSE06 against r²SCAN": {"on_each_member's_sign": {"agree": 3, "disagree": 0}, "on_each_pair's_order": {"agree": 3, "disagree": 0}, "mean_difference": 0.0533, "mean_absolute_difference_as_percent_of_the_mean_size": 0.1, "mean_absolute_difference_in_changes_between_members_as_percent_of_their_mean_size": 4.1}, "PBEsol against r²SCAN": {"on_each_member's_sign": {"agree": 3, "disagree": 0}, "on_each_pair's_order": {"agree": 3, "disagree": 0}, "mean_difference": -0.107, "mean_absolute_difference_as_percent_of_the_mean_size": 0.1, "mean_absolute_difference_in_changes_between_members_as_percent_of_their_mean_size": 6.1}}}, {"quantity": "shift from free SiH3(NSi2H6)'s Si bonded to 3 H and N, in eV", "methods_and_checks": ["Plane-wave PAW DFT in VASP 6.6.1, as the difference of total energies with and without a core hole, corrected on a surface for the hole's periodic images. Each functional takes the same structure, which r²SCAN+rVV10 in our DFT code relaxed, mostly from a learned potential's proposal. Each element's binding energies are tied to one measured line, so the functionals' agreement on their size shows little, and it's their changes between members that test them. The runs have a frozen core, and on our test molecules r²SCAN's 2p shifts of Al, Si, P and S were on average 6 to 7% larger than all-electron PySCF's, by up to 0.6 eV, and some metals' were off by as large a share or more. A small shift whose initial- and final-state parts nearly cancel can be off by a larger one. A member with unlike atoms of an element gives the sort that its note names. Unless the quantity names an element, that atom can be of another element from one member to the next, as the one that binds comes first. Outside metals each face has its own zero, its vacuum level, so a change of binding energy between faces includes that of their potentials, and spectra wouldn't show it as it stands. Members can differ in their site and coverage, and their own records have the known errors."], "members": [{"member": "bare monoclinic HfO₂(-111)", "note": "2p3/2 of Si in SiH3(NSi2H6), bonded to 3 H and N, and to O of the surface; counted from free SiH3(NSi2H6)'s Si bonded to 3 H and N; its sort is unchecked against measurements", "r²SCAN": -1.05, "HSE06": -0.98, "PBEsol": -1.1}, {"member": "fluorinated monoclinic HfO₂(-111), with 18.3 F per nm²", "note": "2p3/2 of Si in SiH3(NSi2H6), bonded to 3 H and N; the mean of 2 at -0.43 and 1 at 0.07 in r²SCAN; counted from free SiH3(NSi2H6)'s Si bonded to 3 H and N; its sort is unchecked against measurements", "r²SCAN": -0.26, "HSE06": -0.23, "PBEsol": -0.3}, {"member": "hydroxylated monoclinic HfO₂(-111), with 2.3 terminal OH and 2.3 bridging OH per nm²", "note": "2p3/2 of Si in SiH3(NSi2H6), bonded to 3 H and N, and to 2 O of the surface; counted from free SiH3(NSi2H6)'s Si bonded to 3 H and N; its sort is unchecked against measurements", "r²SCAN": -1.25, "HSE06": -1.17, "PBEsol": -1.34}], "agreement": {"margin": 0.1, "all methods": {"on_each_member's_sign": {"agree": 3, "disagree": 0}, "on_each_pair's_order": {"agree": 3, "disagree": 0}}, "HSE06 against r²SCAN": {"on_each_member's_sign": {"agree": 3, "disagree": 0}, "on_each_pair's_order": {"agree": 3, "disagree": 0}, "mean_difference": 0.06, "mean_absolute_difference_as_percent_of_the_mean_size": 7.0, "mean_absolute_difference_in_changes_between_members_as_percent_of_their_mean_size": 5.1}, "PBEsol against r²SCAN": {"on_each_member's_sign": {"agree": 3, "disagree": 0}, "on_each_pair's_order": {"agree": 3, "disagree": 0}, "mean_difference": -0.06, "mean_absolute_difference_as_percent_of_the_mean_size": 7.0, "mean_absolute_difference_in_changes_between_members_as_percent_of_their_mean_size": 5.1}}}, {"quantity": "N 1s binding energy from the clean face's vacuum level, in eV", "methods_and_checks": ["Plane-wave PAW DFT in VASP 6.6.1, as the difference of total energies with and without a core hole, corrected on a surface for the hole's periodic images. Each functional takes the same structure, which r²SCAN+rVV10 in our DFT code relaxed, mostly from a learned potential's proposal. Each element's binding energies are tied to one measured line, so the functionals' agreement on their size shows little, and it's their changes between members that test them. The runs have a frozen core, and on our test molecules r²SCAN's 2p shifts of Al, Si, P and S were on average 6 to 7% larger than all-electron PySCF's, by up to 0.6 eV, and some metals' were off by as large a share or more. A small shift whose initial- and final-state parts nearly cancel can be off by a larger one. A member with unlike atoms of an element gives the sort that its note names. Unless the quantity names an element, that atom can be of another element from one member to the next, as the one that binds comes first. Outside metals each face has its own zero, its vacuum level, so a change of binding energy between faces includes that of their potentials, and spectra wouldn't show it as it stands. Members can differ in their site and coverage, and their own records have the known errors."], "members": [{"member": "bare monoclinic HfO₂(-111)", "note": "1s of N in SiH3(NSi2H6), bonded to 3 Si, and to Hf of the surface; its sort is unchecked against measurements", "r²SCAN": 403.23, "HSE06": 403.3, "PBEsol": 403.35}, {"member": "fluorinated monoclinic HfO₂(-111), with 18.3 F per nm²", "note": "1s of N in SiH3(NSi2H6), bonded to 3 Si; its sort is unchecked against measurements", "r²SCAN": 403.71, "HSE06": 403.74, "PBEsol": 403.8}, {"member": "hydroxylated monoclinic HfO₂(-111), with 2.3 terminal OH and 2.3 bridging OH per nm²", "note": "1s of N in SiH3(NSi2H6), bonded to 3 Si, and to Hf of the surface; its sort is unchecked against measurements", "r²SCAN": 402.34, "HSE06": 402.41, "PBEsol": 402.48}], "agreement": {"margin": 0.1, "all methods": {"on_each_member's_sign": {"agree": 3, "disagree": 0}, "on_each_pair's_order": {"agree": 3, "disagree": 0}}, "HSE06 against r²SCAN": {"on_each_member's_sign": {"agree": 3, "disagree": 0}, "on_each_pair's_order": {"agree": 3, "disagree": 0}, "mean_difference": 0.0567, "mean_absolute_difference_as_percent_of_the_mean_size": 0.0, "mean_absolute_difference_in_changes_between_members_as_percent_of_their_mean_size": 2.9}, "PBEsol against r²SCAN": {"on_each_member's_sign": {"agree": 3, "disagree": 0}, "on_each_pair's_order": {"agree": 3, "disagree": 0}, "mean_difference": 0.117, "mean_absolute_difference_as_percent_of_the_mean_size": 0.0, "mean_absolute_difference_in_changes_between_members_as_percent_of_their_mean_size": 3.6}}}, {"quantity": "shift from free SiH3(NSi2H6)'s N bonded to 3 Si, in eV", "methods_and_checks": ["Plane-wave PAW DFT in VASP 6.6.1, as the difference of total energies with and without a core hole, corrected on a surface for the hole's periodic images. Each functional takes the same structure, which r²SCAN+rVV10 in our DFT code relaxed, mostly from a learned potential's proposal. Each element's binding energies are tied to one measured line, so the functionals' agreement on their size shows little, and it's their changes between members that test them. The runs have a frozen core, and on our test molecules r²SCAN's 2p shifts of Al, Si, P and S were on average 6 to 7% larger than all-electron PySCF's, by up to 0.6 eV, and some metals' were off by as large a share or more. A small shift whose initial- and final-state parts nearly cancel can be off by a larger one. A member with unlike atoms of an element gives the sort that its note names. Unless the quantity names an element, that atom can be of another element from one member to the next, as the one that binds comes first. Outside metals each face has its own zero, its vacuum level, so a change of binding energy between faces includes that of their potentials, and spectra wouldn't show it as it stands. Members can differ in their site and coverage, and their own records have the known errors."], "members": [{"member": "bare monoclinic HfO₂(-111)", "note": "1s of N in SiH3(NSi2H6), bonded to 3 Si, and to Hf of the surface; counted from free SiH3(NSi2H6)'s N bonded to 3 Si; its sort is unchecked against measurements", "r²SCAN": -0.64, "HSE06": -0.57, "PBEsol": -0.66}, {"member": "fluorinated monoclinic HfO₂(-111), with 18.3 F per nm²", "note": "1s of N in SiH3(NSi2H6), bonded to 3 Si; counted from free SiH3(NSi2H6)'s N bonded to 3 Si; its sort is unchecked against measurements", "r²SCAN": -0.16, "HSE06": -0.14, "PBEsol": -0.21}, {"member": "hydroxylated monoclinic HfO₂(-111), with 2.3 terminal OH and 2.3 bridging OH per nm²", "note": "1s of N in SiH3(NSi2H6), bonded to 3 Si, and to Hf of the surface; counted from free SiH3(NSi2H6)'s N bonded to 3 Si; its sort is unchecked against measurements", "r²SCAN": -1.53, "HSE06": -1.47, "PBEsol": -1.53}], "agreement": {"margin": 0.1, "all methods": {"on_each_member's_sign": {"agree": 3, "disagree": 0}, "on_each_pair's_order": {"agree": 3, "disagree": 0}}, "HSE06 against r²SCAN": {"on_each_member's_sign": {"agree": 3, "disagree": 0}, "on_each_pair's_order": {"agree": 3, "disagree": 0}, "mean_difference": 0.05, "mean_absolute_difference_as_percent_of_the_mean_size": 6.4, "mean_absolute_difference_in_changes_between_members_as_percent_of_their_mean_size": 3.6}, "PBEsol against r²SCAN": {"on_each_member's_sign": {"agree": 3, "disagree": 0}, "on_each_pair's_order": {"agree": 3, "disagree": 0}, "mean_difference": -0.0233, "mean_absolute_difference_as_percent_of_the_mean_size": 3.0, "mean_absolute_difference_in_changes_between_members_as_percent_of_their_mean_size": 3.6}}}, {"quantity": "shift from the substrate's own line, of a surface atom that the species has changed, in eV", "methods_and_checks": ["Plane-wave PAW DFT in VASP 6.6.1, as the difference of total energies with and without a core hole, corrected on a surface for the hole's periodic images. Each functional takes the same structure, which r²SCAN+rVV10 in our DFT code relaxed, mostly from a learned potential's proposal. Each element's binding energies are tied to one measured line, so the functionals' agreement on their size shows little, and it's their changes between members that test them. The runs have a frozen core, and on our test molecules r²SCAN's 2p shifts of Al, Si, P and S were on average 6 to 7% larger than all-electron PySCF's, by up to 0.6 eV, and some metals' were off by as large a share or more. A small shift whose initial- and final-state parts nearly cancel can be off by a larger one. A member with unlike atoms of an element gives the sort that its note names. Unless the quantity names an element, that atom can be of another element from one member to the next, as the one that binds comes first. Outside metals each face has its own zero, its vacuum level, so a change of binding energy between faces includes that of their potentials, and spectra wouldn't show it as it stands. Members can differ in their site and coverage, and their own records have the known errors."], "members": [{"member": "bare monoclinic HfO₂(-111)", "note": "4f7/2 of surface Hf bonded to 6 O, and to N of the species; its sort is unchecked against measurements", "r²SCAN": 0.01, "HSE06": 0.02, "PBEsol": 0.0}, {"member": "fluorinated monoclinic HfO₂(-111), with 18.3 F per nm²", "note": "4f7/2 of surface Hf bonded to 3 O, 4 F and H; its own record has a doubt; its sort is unchecked against measurements. Its energy was slow to settle, probably as electrons drifted into a level that the hole pulls down, so every functional's value may include some or all of that transfer.", "HSE06": 0.83}, {"member": "hydroxylated monoclinic HfO₂(-111), with 2.3 terminal OH and 2.3 bridging OH per nm²", "note": "4f7/2 of surface Hf bonded to 6 O, and to N of the species; its sort is unchecked against measurements", "r²SCAN": 0.02, "HSE06": 0.02, "PBEsol": 0.01}]}]}